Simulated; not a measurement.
{"molecule": "SiCl3(acac)", "what": "The cross section and rate for the ionisation of (acetylacetonato)trichlorosilane by electrons, with its polarisability, in the gas", "formula": "C5H7Cl3O2Si", "ligands": {"acac": "acetylacetonato"}, "about": "Each species is calculated as one molecule in vacuum, in its lowest form found. Molecules are chosen to fill series, and some have never been made.", "series": ["The ions of MCl3(acac), in the gas", "The ions of Si(acac)X3, in the gas", "The ions of SiCl3X, in the gas"], "method": {"structure": "The lowest form found of the neutral, a singlet, from starts that the learned potential OrbMol-v2 proposed. It was relaxed in ωB97X-D3(BJ), in PySCF.", "cross_section": "The binary-encounter-Bethe (BEB) model of Kim and Rudd (Phys. Rev. A 50, 3954), a formula with no fitted constant, on the binding and kinetic energies of Hartree–Fock orbitals from PySCF 2.15.1. Those are in def2-TZVP. The level with the largest share (94%) of the orbital that ωB97X-D3(BJ)'s ion lacks is moved to ωB97M-V's vertical ionisation energy, as is any that lies above that, and the others keep Hartree–Fock's energies, which are often too deep. The rates depend strongly on those levels, so they're rougher than the peak. It's the total over all the ions that a collision gives, but leaves out excitation followed by autoionisation. Orbitals of like energies are listed together. Atoms beyond Ne have that basis uncontracted, and SBKJC core potentials, after Huo and Kim (Chem. Phys. Lett. 319, 576). Ionisation from those cores is left out.", "on_G₀W₀'s_levels": "The same sum, on ωB97X-D3(BJ)'s orbitals in that basis, with their binding energies from PySCF's G₀W₀ (density-fitted, by analytic continuation), and with no level moved. Each estimates a band of the photoelectron spectrum, without spin–orbit coupling, though beyond about 20 eV a real band often breaks up into satellites. Levels that DFT puts deeper than 40 eV only keep DFT's energies, and are marked so. A level's make-up is Löwdin's, in the free atoms' orbitals.", "dipole_and_polarisability": "ωB97M-V without its VV10 term, in PySCF, with all electrons in x2c-TZVPPall and diffuse functions. The polarisability is the electronic part alone, from the dipole in small static fields."}, "checks_against_measurements": ["On 13 measured peak cross sections of main-group molecules (etchants, CO2 and halides of Si, Ga, Ge and Sn), BEB on Hartree–Fock's levels is off by a mean of 1.54 Å² (20.6%), and it misses the limits that were set beforehand (20% in values, 50% in their differences, and 85% of those with the right sign). Its mean signed error is -9.8%, and its largest is 3.71 Å². Its differences between related molecules are 38% off, and 10 of the 11 that are clearly not zero have the right sign. On those 13, BEB on G₀W₀'s levels is off by 22.7%, and misses the limits too. On 7 more (alcohols, oxides of nitrogen and C2H2), which are too few to judge, the two are off by 12.5% and 20.6%, or 16.1% and 19.5% with a rough value for SiMe4.", "The rates, and the cross sections away from the peak, aren't checked.", "On 240 measured photoelectron bands up to 20 eV, of 50 small closed-shell molecules with no metal (matched in order), G₀W₀ is off by a mean of 0.24 eV (1.6%) and at most 1.0 eV, which passes the limit of 3% that was set beforehand. On 58 measured first bands of closed shells, many with heavy atoms, G₀W₀ is off by a mean of 0.15 eV (1.3%) and at most 0.5 eV, which passes the limit of 3% that was set beforehand. Radicals' aren't checked.", "On 16 measured polarisabilities (of hydrides, halides, three metallocenes and OsO4), ωB97M-V is off by a mean of 0.31 Å³ (3.6%), which passes the limit of 6% that was set beforehand, as do its trends. It had no case like this one, so this counts as unchecked."], "vertical_ionisation_energy_eV": {"ωB97M-V": 9.86, "PBE0-D3(BJ)": 9.37, "r²SCAN-D4": 9.06, "B2GP-PLYP-D3(BJ)": 9.91}, "Hartree–Fock_orbitals_[binding_eV,kinetic_eV,electrons]": [[10.6, 35.0, 2, "moved to the ionisation energy"], [11.1, 26.7, 4], [12.1, 25.0, 4], [12.7, 26.4, 2], [12.8, 30.8, 2], [13.1, 32.5, 2], [13.4, 47.0, 2], [14.5, 25.6, 2], [15.4, 43.7, 4], [15.9, 32.5, 4], [16.3, 33.7, 2], [16.5, 28.4, 2], [17.5, 35.3, 4], [17.7, 42.6, 2], [18.5, 36.8, 2], [19.8, 40.1, 2], [20.6, 46.5, 2], [23.3, 46.7, 4], [27.4, 37.7, 2], [28.2, 17.4, 2], [28.9, 38.6, 2], [29.2, 14.7, 2], [29.9, 22.1, 2], [30.8, 36.6, 2], [39.0, 72.5, 2], [39.9, 66.5, 2], [307.9, 435.9, 10], [560.8, 794.3, 4]], "BEB_cross_section_Å²": {"10 eV": 0.0179, "12 eV": 0.491, "15 eV": 2.71, "20 eV": 7.73, "30 eV": 15.6, "50 eV": 22.7, "70 eV": 24.4, "100 eV": 24.0, "200 eV": 19.3, "500 eV": 11.4, "1000 eV": 6.92}, "its_peak": {"eV": 78, "Å²": 24.5}, "BEB_rate_coefficient_for_Maxwellian_electrons_m³_per_s": {"kT = 2 eV": {"value": 4.1e-16, "with_the_methods'_highest_and_lowest_ionisation_energies": [4e-16, 4.9e-16]}, "kT = 3 eV": {"value": 3.8e-15, "with_the_methods'_highest_and_lowest_ionisation_energies": [3.8e-15, 4.2e-15]}, "kT = 5 eV": {"value": 2.7e-14, "with_the_methods'_highest_and_lowest_ionisation_energies": [2.7e-14, 2.9e-14]}, "kT = 10 eV": {"value": 1.6e-13, "with_the_methods'_highest_and_lowest_ionisation_energies": [1.5e-13, 1.6e-13]}}, "on_G₀W₀'s_levels": {"G₀W₀_levels_[binding_eV,kinetic_eV,electrons,make-up]": [[10.1, 31.1, 2, "77% Cl 3p"], [10.4, 27.7, 2, "89% Cl 3p"], [10.4, 35.1, 2, "43% Cl 3p, 36% C 2p"], [11.3, 27.8, 2, "89% Cl 3p"], [11.5, 24.2, 2, "96% Cl 3p"], [11.5, 55.5, 2, "53% O 2p, 22% C 2p"], [11.9, 26.5, 2, "83% Cl 3p"], [12.1, 30.6, 2, "75% Cl 3p"], [12.4, 30.0, 2, "76% Cl 3p"], [13.6, 28.9, 2, "60% Cl 3p"], [13.6, 49.0, 2, "49% O 2p, 22% C 2p"], [14.0, 43.1, 2, "42% O 2p, 31% C 2p"], [14.7, 33.1, 4, "44% C 2p, 24% H 1s"], [15.2, 31.9, 4, "42% C 2p, 24% H 1s"], [15.9, 42.4, 2, "54% C 2p, 26% O 2p"], [16.0, 34.6, 2, "52% C 2p, 26% O 2p"], [16.2, 30.7, 2, "35% C 2p, 25% Cl 3p"], [16.6, 35.1, 2, "47% C 2p, 33% O 2p"], [17.7, 38.2, 2, "46% C 2p, 24% O 2p"], [18.4, 46.5, 2, "44% C 2p, 37% O 2p"], [20.6, 46.5, 4, "32% O 2p, 20% C 2p"], [23.8, 18.1, 2, "79% Cl 3s"], [23.9, 38.7, 2, "42% C 2s, 32% C 2p"], [24.7, 14.8, 2, "82% Cl 3s"], [25.1, 39.3, 2, "43% C 2s, 20% C 2p"], [25.4, 29.0, 2, "45% Cl 3s, 23% C 2s"], [26.2, 30.7, 2, "33% C 2s, 28% Cl 3s"], [32.8, 73.3, 2, "61% O 2s"], [33.6, 66.4, 2, "55% O 2s"], [281.7, 435.4, 10, "99% C 1s", "DFT's"], [524.4, 793.7, 4, "100% O 1s", "DFT's"]], "BEB_cross_section_Å²": {"12 eV": 0.817, "15 eV": 3.77, "20 eV": 9.92, "30 eV": 18.9, "50 eV": 26.5, "70 eV": 28.1, "100 eV": 27.4, "200 eV": 21.7, "500 eV": 12.7, "1000 eV": 7.68}, "its_peak": {"eV": 74, "Å²": 28.1}, "BEB_rate_coefficient_for_Maxwellian_electrons_m³_per_s": {"kT = 2 eV": 5.7e-16, "kT = 3 eV": 5.1e-15, "kT = 5 eV": 3.5e-14, "kT = 10 eV": 1.9e-13}, "agreement": "Its first level, at 10.09 eV, is 2% above ωB97M-V's vertical ionisation energy. Its peak is 15% above that on Hartree–Fock's levels, and its rate at kT = 3 eV is 35% above theirs."}, "in_ωB97M-V": {"dipole_moment_D": 8.06, "mean_polarisability_Å³": 19.9}, "atoms_in_ωB97X-D3(BJ)_Å": "Si 0.000 0.000 0.000; Cl 2.102 -0.165 0.112; Cl -0.025 0.599 -1.968; Cl -0.170 1.339 1.568; C -0.669 -3.626 1.586; C -1.096 -2.297 1.053; O -0.148 -1.660 0.411; C -2.371 -1.797 1.197; C -2.729 -0.605 0.524; C -4.139 -0.101 0.508; O -1.880 0.087 -0.111; H -1.490 -4.147 2.095; H -0.293 -4.241 0.754; H 0.170 -3.476 2.284; H -3.124 -2.369 1.737; H -4.418 0.169 -0.521; H -4.848 -0.832 0.917; H -4.176 0.821 1.110", "run_times": ["ωB97X-D3(BJ) relaxations of a neutral species, with its vibrations, and its single points in four functionals and with spin–orbit coupling, and its ions at that structure, its Hartree–Fock orbitals and its dipole in small fields, in PySCF (18 atoms): 939 s on 16 vCPUs (AMD EPYC).", "ωB97X-D3(BJ) single points of a neutral and its cation, with the neutral's Hartree–Fock orbitals and G0W0 levels, in PySCF (18 atoms): 230 s on 16 vCPUs (AMD EPYC)."]}